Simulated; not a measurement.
{"series": "A molecule breaks one of a surface atom's bonds (the etchant: HCl; the proton's relay: none; the surface: α-cristobalite SiO₂(101) with 4.9 single silanols per nm²; the site: 1; the atom's end groups at first: F; the reacting element: Ti; the kind of bond: one to the solid; the earlier steps' gas: HF)", "what_changes": "the number of earlier steps on that atom", "about": "These values are gathered from the members' own records, and the series may have further members that aren't given here. A pair of members is compared in the methods that have both. The methods disagree on it if two put it in opposite orders, each by more than any stated margin, and it's otherwise too close to tell if one is within that margin. Signs are counted likewise. A percentage is null where the mean size is within the margin. Agreement between methods doesn't show that they're right.", "quantities": [{"quantity": "the barrier from the lowest earlier minimum on the surface to the saddle, in eV", "methods_and_checks": ["Plane-wave PAW DFT on slabs in VASP 6.6.1, with no zero-point terms. A learned potential proposed the structures, r²SCAN+rVV10 converged them, and any other method is a single point on those. Where 17 saddles from the same search were set against experiments, mostly for small molecules on silicon and metals, r²SCAN+rVV10's energy from the gas was off by 0.38 eV on average (70% of their mean size), and too low in 16. Against seven measured activation energies of eliminations from silanes, halodisilanes and germanes in the gas, r²SCAN+rVV10 with zero-point terms was off by 0.18 eV on average (8%), and missed our mark on the changes between like reactions (0.28 eV off, or about 100% of their mean size). On those molecules ωB97M-V (7%) and CCSD(T) (5%) met our marks. The highest step of one atom's removal didn't predict the measured activation energies of eight whole etches of Si and SiO₂, and missed our mark. Three of those, all by halogens or their atoms, had a stage for which no path to a stable product was found, and the other five were off by 0.8 eV on average (about 80%). These checks, and any counts of repeated searches, are from calculations in our DFT code, another code. The quickest 26 of 28 steps that were searched afresh in both codes had the same sort of outcome, though in one a search found only a part of the path. Their r²SCAN+rVV10 barriers and other energies differed by a mean 0.018 eV (under 2%), and by at most 0.05 eV but for two reaction energies (0.13 and 0.28 eV), whose searches probably found different products. The other 2 weren't compared. RPBE has no dispersion term, so can put a state that dispersion binds, as it does a large adsorbed molecule, far too high. The methods' agreement is therefore also counted without it. A value “on a cluster” is a hybrid's on the slab, corrected to the named method on a cluster that is cut from it, and so isn't independent of that hybrid's."], "members": [{"member": "0, (*O)₃TiF, bond to *O (a back bond)", "note": "The bond may stay as a dative one, so this is an addition across it.", "r²SCAN+rVV10": 0.54, "CCSD(T) on a cluster": 0.74, "HSE06-D3(BJ)": 0.64, "rev-vdW-DF2": 0.6, "RPBE": 0.73, "ωB97M-V on a cluster": 0.73}, {"member": "1, (*O)₂TiF₂, bond to *O (a back bond)", "note": "It counts from an adsorbed form off the path, in which the gas lies 5.2 Å from the nearest of the surface's reacting atoms, and 0.17 eV of it in r²SCAN+rVV10 is only the rise from there to the path's start.", "r²SCAN+rVV10": 0.58, "HSE06-D3(BJ)": 0.7, "rev-vdW-DF2": 0.69, "RPBE": 0.87, "ωB97M-V on a cluster": 0.7}], "agreement": {"margin": 0.03, "all methods but CCSD(T) on a cluster and RPBE and ωB97M-V on a cluster": {"on_each_member's_sign": {"agree": 2, "disagree": 0}, "on_each_pair's_order": {"agree": 1, "disagree": 0}}, "all methods": {"on_each_member's_sign": {"agree": 2, "disagree": 0}, "on_each_pair's_order": {"agree": 0, "disagree": 0, "too_close_to_tell": 1}}, "HSE06-D3(BJ) against r²SCAN+rVV10": {"on_each_member's_sign": {"agree": 2, "disagree": 0}, "on_each_pair's_order": {"agree": 1, "disagree": 0}, "mean_difference": 0.11, "mean_absolute_difference_as_percent_of_the_mean_size": 19.6, "mean_absolute_difference_in_changes_between_members_as_percent_of_their_mean_size": 50.0}, "rev-vdW-DF2 against r²SCAN+rVV10": {"on_each_member's_sign": {"agree": 2, "disagree": 0}, "on_each_pair's_order": {"agree": 1, "disagree": 0}, "mean_difference": 0.085, "mean_absolute_difference_as_percent_of_the_mean_size": 15.2, "mean_absolute_difference_in_changes_between_members_as_percent_of_their_mean_size": 125.0}, "RPBE against r²SCAN+rVV10": {"on_each_member's_sign": {"agree": 2, "disagree": 0}, "on_each_pair's_order": {"agree": 1, "disagree": 0}, "mean_difference": 0.24, "mean_absolute_difference_as_percent_of_the_mean_size": 42.9, "mean_absolute_difference_in_changes_between_members_as_percent_of_their_mean_size": 250.0}, "ωB97M-V on a cluster against r²SCAN+rVV10": {"on_each_member's_sign": {"agree": 2, "disagree": 0}, "on_each_pair's_order": {"agree": 0, "disagree": 0, "too_close_to_tell": 1}, "mean_difference": 0.155, "mean_absolute_difference_as_percent_of_the_mean_size": 27.7, "mean_absolute_difference_in_changes_between_members_as_percent_of_their_mean_size": 175.0}}}, {"quantity": "the largest rise on the whole way from the reactants to the products, any desorption included, in eV", "methods_and_checks": ["Plane-wave PAW DFT on slabs in VASP 6.6.1, with no zero-point terms. A learned potential proposed the structures, r²SCAN+rVV10 converged them, and any other method is a single point on those. Where 17 saddles from the same search were set against experiments, mostly for small molecules on silicon and metals, r²SCAN+rVV10's energy from the gas was off by 0.38 eV on average (70% of their mean size), and too low in 16. Against seven measured activation energies of eliminations from silanes, halodisilanes and germanes in the gas, r²SCAN+rVV10 with zero-point terms was off by 0.18 eV on average (8%), and missed our mark on the changes between like reactions (0.28 eV off, or about 100% of their mean size). On those molecules ωB97M-V (7%) and CCSD(T) (5%) met our marks. The highest step of one atom's removal didn't predict the measured activation energies of eight whole etches of Si and SiO₂, and missed our mark. Three of those, all by halogens or their atoms, had a stage for which no path to a stable product was found, and the other five were off by 0.8 eV on average (about 80%). These checks, and any counts of repeated searches, are from calculations in our DFT code, another code. The quickest 26 of 28 steps that were searched afresh in both codes had the same sort of outcome, though in one a search found only a part of the path. Their r²SCAN+rVV10 barriers and other energies differed by a mean 0.018 eV (under 2%), and by at most 0.05 eV but for two reaction energies (0.13 and 0.28 eV), whose searches probably found different products. The other 2 weren't compared. RPBE has no dispersion term, so can put a state that dispersion binds, as it does a large adsorbed molecule, far too high. The methods' agreement is therefore also counted without it. A value “on a cluster” is a hybrid's on the slab, corrected to the named method on a cluster that is cut from it, and so isn't independent of that hybrid's."], "members": [{"member": "0, (*O)₃TiF, bond to *O (a back bond)", "note": "The bond may stay as a dative one, so this is an addition across it.", "r²SCAN+rVV10": 0.54, "CCSD(T) on a cluster": 0.74, "HSE06-D3(BJ)": 0.64, "rev-vdW-DF2": 0.6, "RPBE": 0.73, "ωB97M-V on a cluster": 0.73}, {"member": "1, (*O)₂TiF₂, bond to *O (a back bond)", "note": "It counts from an adsorbed form off the path, in which the gas lies 5.2 Å from the nearest of the surface's reacting atoms, and 0.17 eV of it in r²SCAN+rVV10 is only the rise from there to the path's start.", "r²SCAN+rVV10": 0.58, "HSE06-D3(BJ)": 0.7, "rev-vdW-DF2": 0.69, "RPBE": 0.87, "ωB97M-V on a cluster": 0.7}], "agreement": {"margin": 0.03, "all methods but CCSD(T) on a cluster and RPBE and ωB97M-V on a cluster": {"on_each_member's_sign": {"agree": 2, "disagree": 0}, "on_each_pair's_order": {"agree": 1, "disagree": 0}}, "all methods": {"on_each_member's_sign": {"agree": 2, "disagree": 0}, "on_each_pair's_order": {"agree": 0, "disagree": 0, "too_close_to_tell": 1}}, "HSE06-D3(BJ) against r²SCAN+rVV10": {"on_each_member's_sign": {"agree": 2, "disagree": 0}, "on_each_pair's_order": {"agree": 1, "disagree": 0}, "mean_difference": 0.11, "mean_absolute_difference_as_percent_of_the_mean_size": 19.6, "mean_absolute_difference_in_changes_between_members_as_percent_of_their_mean_size": 50.0}, "rev-vdW-DF2 against r²SCAN+rVV10": {"on_each_member's_sign": {"agree": 2, "disagree": 0}, "on_each_pair's_order": {"agree": 1, "disagree": 0}, "mean_difference": 0.085, "mean_absolute_difference_as_percent_of_the_mean_size": 15.2, "mean_absolute_difference_in_changes_between_members_as_percent_of_their_mean_size": 125.0}, "RPBE against r²SCAN+rVV10": {"on_each_member's_sign": {"agree": 2, "disagree": 0}, "on_each_pair's_order": {"agree": 1, "disagree": 0}, "mean_difference": 0.24, "mean_absolute_difference_as_percent_of_the_mean_size": 42.9, "mean_absolute_difference_in_changes_between_members_as_percent_of_their_mean_size": 250.0}, "ωB97M-V on a cluster against r²SCAN+rVV10": {"on_each_member's_sign": {"agree": 2, "disagree": 0}, "on_each_pair's_order": {"agree": 0, "disagree": 0, "too_close_to_tell": 1}, "mean_difference": 0.155, "mean_absolute_difference_as_percent_of_the_mean_size": 27.7, "mean_absolute_difference_in_changes_between_members_as_percent_of_their_mean_size": 175.0}}}, {"quantity": "the saddle's energy from the gas, in eV", "methods_and_checks": ["Plane-wave PAW DFT on slabs in VASP 6.6.1, with no zero-point terms. A learned potential proposed the structures, r²SCAN+rVV10 converged them, and any other method is a single point on those. Where 17 saddles from the same search were set against experiments, mostly for small molecules on silicon and metals, r²SCAN+rVV10's energy from the gas was off by 0.38 eV on average (70% of their mean size), and too low in 16. Against seven measured activation energies of eliminations from silanes, halodisilanes and germanes in the gas, r²SCAN+rVV10 with zero-point terms was off by 0.18 eV on average (8%), and missed our mark on the changes between like reactions (0.28 eV off, or about 100% of their mean size). On those molecules ωB97M-V (7%) and CCSD(T) (5%) met our marks. The highest step of one atom's removal didn't predict the measured activation energies of eight whole etches of Si and SiO₂, and missed our mark. Three of those, all by halogens or their atoms, had a stage for which no path to a stable product was found, and the other five were off by 0.8 eV on average (about 80%). These checks, and any counts of repeated searches, are from calculations in our DFT code, another code. The quickest 26 of 28 steps that were searched afresh in both codes had the same sort of outcome, though in one a search found only a part of the path. Their r²SCAN+rVV10 barriers and other energies differed by a mean 0.018 eV (under 2%), and by at most 0.05 eV but for two reaction energies (0.13 and 0.28 eV), whose searches probably found different products. The other 2 weren't compared. RPBE has no dispersion term, so can put a state that dispersion binds, as it does a large adsorbed molecule, far too high. The methods' agreement is therefore also counted without it. A value “on a cluster” is a hybrid's on the slab, corrected to the named method on a cluster that is cut from it, and so isn't independent of that hybrid's."], "members": [{"member": "0, (*O)₃TiF, bond to *O (a back bond)", "note": "The bond may stay as a dative one, so this is an addition across it.", "r²SCAN+rVV10": 0.04, "CCSD(T) on a cluster": 0.26, "HSE06-D3(BJ)": 0.15, "rev-vdW-DF2": 0.13, "RPBE": 0.58, "ωB97M-V on a cluster": 0.25}, {"member": "1, (*O)₂TiF₂, bond to *O (a back bond)", "r²SCAN+rVV10": 0.14, "HSE06-D3(BJ)": 0.25, "rev-vdW-DF2": 0.28, "RPBE": 0.77, "ωB97M-V on a cluster": 0.28}], "agreement": {"margin": 0.03, "all methods but CCSD(T) on a cluster and RPBE and ωB97M-V on a cluster": {"on_each_member's_sign": {"agree": 2, "disagree": 0}, "on_each_pair's_order": {"agree": 1, "disagree": 0}}, "all methods": {"on_each_member's_sign": {"agree": 2, "disagree": 0}, "on_each_pair's_order": {"agree": 0, "disagree": 0, "too_close_to_tell": 1}}, "HSE06-D3(BJ) against r²SCAN+rVV10": {"on_each_member's_sign": {"agree": 2, "disagree": 0}, "on_each_pair's_order": {"agree": 1, "disagree": 0}, "mean_difference": 0.11, "mean_absolute_difference_as_percent_of_the_mean_size": 122.2, "mean_absolute_difference_in_changes_between_members_as_percent_of_their_mean_size": 0.0}, "rev-vdW-DF2 against r²SCAN+rVV10": {"on_each_member's_sign": {"agree": 2, "disagree": 0}, "on_each_pair's_order": {"agree": 1, "disagree": 0}, "mean_difference": 0.115, "mean_absolute_difference_as_percent_of_the_mean_size": 127.8, "mean_absolute_difference_in_changes_between_members_as_percent_of_their_mean_size": 50.0}, "RPBE against r²SCAN+rVV10": {"on_each_member's_sign": {"agree": 2, "disagree": 0}, "on_each_pair's_order": {"agree": 1, "disagree": 0}, "mean_difference": 0.585, "mean_absolute_difference_as_percent_of_the_mean_size": 650.0, "mean_absolute_difference_in_changes_between_members_as_percent_of_their_mean_size": 90.0}, "ωB97M-V on a cluster against r²SCAN+rVV10": {"on_each_member's_sign": {"agree": 2, "disagree": 0}, "on_each_pair's_order": {"agree": 0, "disagree": 0, "too_close_to_tell": 1}, "mean_difference": 0.175, "mean_absolute_difference_as_percent_of_the_mean_size": 194.4, "mean_absolute_difference_in_changes_between_members_as_percent_of_their_mean_size": 70.0}}}, {"quantity": "the adsorption energy, in eV", "methods_and_checks": ["Plane-wave PAW DFT on slabs in VASP 6.6.1, with no zero-point terms. A learned potential proposed the structures, r²SCAN+rVV10 converged them, and any other method is a single point on those. Where 17 saddles from the same search were set against experiments, mostly for small molecules on silicon and metals, r²SCAN+rVV10's energy from the gas was off by 0.38 eV on average (70% of their mean size), and too low in 16. Against seven measured activation energies of eliminations from silanes, halodisilanes and germanes in the gas, r²SCAN+rVV10 with zero-point terms was off by 0.18 eV on average (8%), and missed our mark on the changes between like reactions (0.28 eV off, or about 100% of their mean size). On those molecules ωB97M-V (7%) and CCSD(T) (5%) met our marks. The highest step of one atom's removal didn't predict the measured activation energies of eight whole etches of Si and SiO₂, and missed our mark. Three of those, all by halogens or their atoms, had a stage for which no path to a stable product was found, and the other five were off by 0.8 eV on average (about 80%). These checks, and any counts of repeated searches, are from calculations in our DFT code, another code. The quickest 26 of 28 steps that were searched afresh in both codes had the same sort of outcome, though in one a search found only a part of the path. Their r²SCAN+rVV10 barriers and other energies differed by a mean 0.018 eV (under 2%), and by at most 0.05 eV but for two reaction energies (0.13 and 0.28 eV), whose searches probably found different products. The other 2 weren't compared. RPBE has no dispersion term, so can put a state that dispersion binds, as it does a large adsorbed molecule, far too high. The methods' agreement is therefore also counted without it. A value “on a cluster” is a hybrid's on the slab, corrected to the named method on a cluster that is cut from it, and so isn't independent of that hybrid's."], "members": [{"member": "0, (*O)₃TiF, bond to *O (a back bond)", "note": "The bond may stay as a dative one, so this is an addition across it.", "r²SCAN+rVV10": -0.5, "CCSD(T) on a cluster": -0.48, "HSE06-D3(BJ)": -0.49, "rev-vdW-DF2": -0.47, "RPBE": -0.14, "ωB97M-V on a cluster": -0.48}, {"member": "1, (*O)₂TiF₂, bond to *O (a back bond)", "r²SCAN+rVV10": -0.44, "HSE06-D3(BJ)": -0.45, "rev-vdW-DF2": -0.41, "RPBE": -0.1, "ωB97M-V on a cluster": -0.42}], "agreement": {"margin": 0.03, "all methods but CCSD(T) on a cluster and RPBE and ωB97M-V on a cluster": {"on_each_member's_sign": {"agree": 2, "disagree": 0}, "on_each_pair's_order": {"agree": 1, "disagree": 0}}, "all methods": {"on_each_member's_sign": {"agree": 2, "disagree": 0}, "on_each_pair's_order": {"agree": 1, "disagree": 0}}, "HSE06-D3(BJ) against r²SCAN+rVV10": {"on_each_member's_sign": {"agree": 2, "disagree": 0}, "on_each_pair's_order": {"agree": 1, "disagree": 0}, "mean_difference": 0.0, "mean_absolute_difference_as_percent_of_the_mean_size": 2.1, "mean_absolute_difference_in_changes_between_members_as_percent_of_their_mean_size": 33.3}, "rev-vdW-DF2 against r²SCAN+rVV10": {"on_each_member's_sign": {"agree": 2, "disagree": 0}, "on_each_pair's_order": {"agree": 1, "disagree": 0}, "mean_difference": 0.03, "mean_absolute_difference_as_percent_of_the_mean_size": 6.4, "mean_absolute_difference_in_changes_between_members_as_percent_of_their_mean_size": 0.0}, "RPBE against r²SCAN+rVV10": {"on_each_member's_sign": {"agree": 2, "disagree": 0}, "on_each_pair's_order": {"agree": 1, "disagree": 0}, "mean_difference": 0.35, "mean_absolute_difference_as_percent_of_the_mean_size": 74.5, "mean_absolute_difference_in_changes_between_members_as_percent_of_their_mean_size": 33.3}, "ωB97M-V on a cluster against r²SCAN+rVV10": {"on_each_member's_sign": {"agree": 2, "disagree": 0}, "on_each_pair's_order": {"agree": 1, "disagree": 0}, "mean_difference": 0.02, "mean_absolute_difference_as_percent_of_the_mean_size": 4.3, "mean_absolute_difference_in_changes_between_members_as_percent_of_their_mean_size": 0.0}}}, {"quantity": "the reaction energy, in eV", "methods_and_checks": ["Plane-wave PAW DFT on slabs in VASP 6.6.1, with no zero-point terms. A learned potential proposed the structures, r²SCAN+rVV10 converged them, and any other method is a single point on those. Where 17 saddles from the same search were set against experiments, mostly for small molecules on silicon and metals, r²SCAN+rVV10's energy from the gas was off by 0.38 eV on average (70% of their mean size), and too low in 16. Against seven measured activation energies of eliminations from silanes, halodisilanes and germanes in the gas, r²SCAN+rVV10 with zero-point terms was off by 0.18 eV on average (8%), and missed our mark on the changes between like reactions (0.28 eV off, or about 100% of their mean size). On those molecules ωB97M-V (7%) and CCSD(T) (5%) met our marks. The highest step of one atom's removal didn't predict the measured activation energies of eight whole etches of Si and SiO₂, and missed our mark. Three of those, all by halogens or their atoms, had a stage for which no path to a stable product was found, and the other five were off by 0.8 eV on average (about 80%). These checks, and any counts of repeated searches, are from calculations in our DFT code, another code. The quickest 26 of 28 steps that were searched afresh in both codes had the same sort of outcome, though in one a search found only a part of the path. Their r²SCAN+rVV10 barriers and other energies differed by a mean 0.018 eV (under 2%), and by at most 0.05 eV but for two reaction energies (0.13 and 0.28 eV), whose searches probably found different products. The other 2 weren't compared. RPBE has no dispersion term, so can put a state that dispersion binds, as it does a large adsorbed molecule, far too high. The methods' agreement is therefore also counted without it. A value “on a cluster” is a hybrid's on the slab, corrected to the named method on a cluster that is cut from it, and so isn't independent of that hybrid's."], "members": [{"member": "0, (*O)₃TiF, bond to *O (a back bond)", "note": "The bond may stay as a dative one, so this is an addition across it. It's to the lowest product found, which is at another bond or site than the path. The path's own is -0.40 eV in r²SCAN+rVV10.", "r²SCAN+rVV10": -0.78, "HSE06-D3(BJ)": -0.7, "rev-vdW-DF2": -0.65, "RPBE": -0.23}, {"member": "1, (*O)₂TiF₂, bond to *O (a back bond)", "note": "It's to the lowest product found. The path's own is -0.10 eV in r²SCAN+rVV10. The lowest product also has Ti81–O98 and Ti81–O105 formed, and O57–Ti81 parted, which its energy includes.", "r²SCAN+rVV10": -0.37, "HSE06-D3(BJ)": -0.24, "rev-vdW-DF2": -0.28, "RPBE": 0.13}], "agreement": {"margin": 0.03, "all methods but RPBE": {"on_each_member's_sign": {"agree": 2, "disagree": 0}, "on_each_pair's_order": {"agree": 1, "disagree": 0}}, "all methods": {"on_each_member's_sign": {"agree": 1, "disagree": 1}, "on_each_pair's_order": {"agree": 1, "disagree": 0}}, "HSE06-D3(BJ) against r²SCAN+rVV10": {"on_each_member's_sign": {"agree": 2, "disagree": 0}, "on_each_pair's_order": {"agree": 1, "disagree": 0}, "mean_difference": 0.105, "mean_absolute_difference_as_percent_of_the_mean_size": 18.3, "mean_absolute_difference_in_changes_between_members_as_percent_of_their_mean_size": 12.2}, "rev-vdW-DF2 against r²SCAN+rVV10": {"on_each_member's_sign": {"agree": 2, "disagree": 0}, "on_each_pair's_order": {"agree": 1, "disagree": 0}, "mean_difference": 0.11, "mean_absolute_difference_as_percent_of_the_mean_size": 19.1, "mean_absolute_difference_in_changes_between_members_as_percent_of_their_mean_size": 9.8}, "RPBE against r²SCAN+rVV10": {"on_each_member's_sign": {"agree": 1, "disagree": 1}, "on_each_pair's_order": {"agree": 1, "disagree": 0}, "mean_difference": 0.525, "mean_absolute_difference_as_percent_of_the_mean_size": 91.3, "mean_absolute_difference_in_changes_between_members_as_percent_of_their_mean_size": 12.2}}}]}